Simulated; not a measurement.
{"formula": "Na3Sr2PaS6", "space_group": "C2/m", "property": "Bader charges", "method": {"name": "r²SCAN+rVV10, with Bader's analysis of the density", "program": "our DFT code", "known_error": "In our tests on over 100 crystals, our DFT code's and VASP's mean charges of an element differed by 0.01 e in the median, and by about 0.3 e at most, in perchlorates, where our DFT code's match a calculation with all the electrons."}, "notes": ["A Bader charge is not an oxidation state: in a salt it's usually smaller, and in an alloy it also counts how the atoms share the space.", "Our own script averages the atoms' charges, and gives any maximum of the density on a bond between two like atoms of a non-metal or metalloid to those atoms.", "The values leave out spin–orbit coupling.", "The remaining notes are on the crystal's structure and ground state.", "Few compounds of Pa have been made, so a missing competing phase is likelier than usual.", "The gap in r²SCAN+rVV10 is typically 20 to 30% too narrow, by our tests.", "With spin–orbit coupling a gap in r²SCAN+rVV10 is usually too narrow, so it needn't be nearer the real one than the gap without."], "values": {"mean_charges_e": {"Na": 0.87, "Sr": 1.51, "Pa": 2.37, "S": -1.33}, "mean_basin_volumes_Å3": {"Na": 9.6, "Sr": 18.4, "Pa": 18.7, "S": 34.8}}, "structure": {"cell": {"a": 7.204, "b": 12.478, "c": 6.96, "beta": 110.47}, "sites": [["Na", "2a", 0, 0, 0], ["Na", "4g", 0, 0.3328, 0], ["Sr", "4h", 0, 0.1669, 0.5], ["Pa", "2d", 0, 0.5, 0.5], ["S", "4i", 0.2753, 0, 0.7312], ["S", "8j", 0.2314, 0.3481, 0.7383]], "relaxed_in": "r²SCAN+rVV10", "starting_structure": "a calculated one from the Alexandria database"}, "ground_state": {"method": "r²SCAN+rVV10", "program": "our DFT code", "energy_above_hull_meV_per_atom": 0, "magnetic_order": "none"}, "run_times": {"this_property": ["Our DFT code, r²SCAN+rVV10 single point with Bader charges (12 atoms, 135 k-points): 13 s on 16 vCPUs (AMD EPYC)."]}}